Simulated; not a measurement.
{"fragment": "AlH3(N(CH3)3)", "formula": "AlC3H12N", "face": "Cu(111)", "about": "Part of a network of reactions for the thermal atomic layer deposition of Cu on itself. The slab was cut from the crystal at rev-vdW-DF2's lattice (a = 3.608 Å), and is 6.2 Å thick, with its lowest 50% of atoms held. In rev-vdW-DF2's tests of this slab with Cl, CO and an adatom, a finer k-mesh than the energies' moved an energy of adsorption by up to 0.02 eV (1.4%), a wider cell (where the site was the same) by 0.03 eV (2.2%), and more held layers by 0.04 eV (3.0%), where the percentages are of those energies' mean size.", "method": "Plane-wave PAW DFT. rev-vdW-DF2 made the structures and vibrations, from starts that learned potentials proposed, and r²SCAN+rVV10, optB88-vdW and RPBE are single points on those structures. optB88-vdW is close kin to rev-vdW-DF2, so their agreement shows little, and RPBE has no dispersion, so it binds large fragments too weakly. A star marks what is adsorbed. Each fragment is alone in its cell on a clean face, where a film that grows is crowded and rough. Energies are electronic, with no zero-point energy unless they say so. The slab is Cu64, with its lowest 32 atoms held, in a cell of 0.90 nm² by 25 Å, with a dipole correction. Its k-mesh is 2×2 shifted for structures and 4×4 shifted for energies, which are extrapolated from a Gaussian smearing of 0.2 eV. Each energy had a search for lower electronic states. rev-vdW-DF2's also tested for a magnet, and the other methods have spin only where it found one. Free molecules and solids were relaxed in rev-vdW-DF2 too, in cells and meshes of their own, and each method has one cutoff for them and the slab. Atoms count as bonded within 1.22 times the sum of their covalent radii plus 0.1 Å, and hollows of different stacking aren't told apart. Wavenumbers are with the slab held still, so by the reduced mass the stretch of a bond to one of its atoms is too low, by up to about half where that atom is much the lighter.", "search": "The learned potential PET-MAD relaxed 112 starts, which were made by bringing the free molecule down onto the face, and as that could put its centre on the slab, 72 more that were docked. It then tried 96 changes to the lowest. Another learned potential relaxed 144 more starts. DFT relaxed 4 of the proposed structures.", "known_errors": ["Against 9 binding energies of H, O and small molecules on Ru, Rh and Ir, derived from measurements, the mean absolute error was 0.33 eV (29% of the mean size) in rev-vdW-DF2, 0.49 (43%) in r²SCAN+rVV10, 0.33 (29%) in optB88-vdW and 0.29 (25%) in RPBE. In rev-vdW-DF2, all of them were too strong. RPBE's error is mostly that of NH₃ and two alkanes, which it binds too weakly or not at all. In rev-vdW-DF2, 7 differences between them of over 0.2 eV (0.61 on average) were 25% off, and 100% had the right sign. So rev-vdW-DF2 missed our pass mark (0.2 eV and 25%, with differences under 50% off and 85% right in sign). Trends between faces are barely tested. No measured case had a halogen, a precursor or a large ligand, or was on Mo or a compound.", "In all 26 whole reactions that were checked against tabulated enthalpies (of metal halides, carbonyls and RuO₄), all four methods put the way from the gaseous precursor to the film too far uphill, by a mean 1.6 to 1.9 eV a molecule (47% to 57% of the mean size). Their spread doesn't show this error, and how it's shared among the steps is unknown.", "A random 75 early fragments were searched again, about three times as hard and from another seed. In rev-vdW-DF2 that found a state over 0.1 eV lower (3% of a mean formation energy) in 6 of them, by at most 0.8 eV. The larger ones among them had had about 50 to 65 starts on PET-MAD, where later ones have 112."], "first_starts_that_became_something_else_on_PET-MAD": {"AlH2(N(CH3)3)* + H*": 17, "AlH(N(CH3)3)* + 2 H*": 1}, "adsorption_energy_eV": {"reaction": "AlH3(N(CH3)3)(g) → AlH3(N(CH3)3)*", "rev-vdW-DF2": -1.56, "r²SCAN+rVV10": -2.0, "optB88-vdW": -1.51, "RPBE": -0.54, "range": "1.46 eV, 104% of their mean size (0.49 eV without RPBE)", "signs": "agree"}, "formation_energy_eV": {"reaction": "Al(solid) + 3 CH4(g) + NH3(g) → AlH3(N(CH3)3)* + 1.5 H2(g)", "rev-vdW-DF2": 1.05, "r²SCAN+rVV10": 0.93, "optB88-vdW": 0.87, "RPBE": 2.83, "range": "1.96 eV, 138% of their mean size (0.18 eV without RPBE)", "signs": "agree"}, "desorption": {"about": "Whole, by detailed balance with an ideal gas, assuming that every collision sticks with no barrier, on 15 sites a nm². It may react sooner. The adsorbate's atoms vibrate harmonically on a rigid slab, with imaginary modes and those under 50 cm⁻¹ raised to that, which understates the entropy of what is loosely bound.", "°C": [200, 300, 400], "rev-vdW-DF2_zero_point_change_on_adsorbing_eV": 0.03, "free_energy_of_adsorption_at_10_Pa_eV": {"rev-vdW-DF2": [-0.28, -0.02, 0.23], "r²SCAN+rVV10": [-0.72, -0.46, -0.21], "optB88-vdW": [-0.24, 0.02, 0.27], "RPBE": [0.73, 0.99, 1.24]}, "log10_rate_constant_per_s": {"rev-vdW-DF2": [1.0, 3.7, 5.6], "r²SCAN+rVV10": [-3.7, -0.2, 2.3], "optB88-vdW": [1.4, 4.1, 5.9], "RPBE": [11.8, 12.6, 13.2], "range": [15.5, 12.8, 10.9], "range_without_RPBE": [5.1, 4.3, 3.6]}}, "in_rev-vdW-DF2": {"bonded": "Al to 3 Cu; H to 1 Cu (×2)", "bonds_to_the_slab_Å": {"Al1–Cu(s)": [2.51, 2.51, 2.77], "H15–Cu(s)": [1.63], "H17–Cu(s)": [1.62]}, "own_bonds_Å": {"Al1–N6": 2.1, "C2–N6": 1.48, "N6–C7": 1.48, "N6–C11": 1.48, "Al1–H15": 1.76, "Al1–H16": 1.6, "Al1–H17": 1.76}, "bader_charge_e": 0.32, "bader_charges_e": {"Al1": 2.17, "C2": 0.29, "N6": -1.11, "C7": 0.27, "C11": 0.29}, "work_function_eV": {"clean": 5.02, "with_it": 3.19}, "d_band_centre_of_the_bonded_atoms_when_clean_eV": -2.44, "largest_move_of_a_slab_atom_Å": 0.11, "wavenumbers_cm-1": "41 43 48 93 123 144 237 241 244 290 294 297 364 404 419 422 489 566 615 805 984 986 1033 1080 1080 1115 1159 1211 1225 1232 1356 1382 1386 1388 1424 1425 1429 1440 1450 1453 1463 1813 2911 2922 2927 2990 3009 3010 3017 3042 3043", "poses_and_their_eV_above_it_on_the_structures_mesh": [["Al to 3 Cu; H to 1 Cu (×2)", 0.0], ["Al to 3 Cu; H to 1 Cu (×3)", 0.06], ["Al to 3 Cu; H to 1 Cu (×3)", 0.08]], "structure_Å": "Al1 0.00 0.00 2.15; C2 -1.20 1.10 4.56; H3 -2.10 1.28 3.96; H4 -1.18 0.05 4.87; H5 -1.20 1.75 5.45; N6 0.00 1.38 3.73; C7 -0.04 2.79 3.28; H8 -0.03 3.47 4.15; H9 0.84 3.01 2.65; H10 -0.94 2.97 2.68; C11 1.23 1.15 4.52; H12 1.23 1.79 5.41; H13 2.11 1.37 3.90; H14 1.26 0.09 4.83; H15 -1.59 0.58 1.69; H16 0.01 -1.30 3.08; H17 1.58 0.60 1.68; Cu(s) -0.01 -1.73 -0.02; Cu(s) -1.33 0.52 0.09; Cu(s) 1.31 0.51 0.08"}, "run_times": ["a search for a fragment's poses with the learned potential PET-MAD (81 atoms): 1,496 s on 16 vCPUs (Intel Xeon).", "relaxations with a learned potential, and not DFT (81 atoms): 26 s on one shared H100.", "rev-vdW-DF2 relaxation of a slab, 5 runs (64 to 81 atoms): 33 to 375 s each on 16 vCPUs (AMD EPYC, Intel Xeon).", "rev-vdW-DF2 single point on a slab, with a search for lower electronic states, 3 runs (64 to 81 atoms): 22 to 538 s each on 16 vCPUs (AMD EPYC, Intel Xeon).", "r²SCAN+rVV10 single point on a slab, with a search for lower electronic states, 2 runs (64 to 81 atoms): 210 to 363 s each on 16 vCPUs (AMD EPYC).", "optB88-vdW single point on a slab, with a search for lower electronic states, 2 runs (64 to 81 atoms): 65 to 73 s each on 16 vCPUs (AMD EPYC, Intel Xeon).", "RPBE single point on a slab, with a search for lower electronic states, 2 runs (64 to 81 atoms): 50 to 72 s each on 16 vCPUs (AMD EPYC).", "rev-vdW-DF2 force constants of an adsorbate by finite differences in the DFT code, 3 runs (81 atoms): 433 to 1,715 s each on 16 vCPUs (AMD EPYC, Intel Xeon)."]}